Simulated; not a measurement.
{"formula": "Sr2CeHfO6", "space_group": "P2_1/c", "property": "electric field gradients and quadrupole couplings", "method": {"name": "r²SCAN", "program": "dft", "known_error": "In our tests on 74 crystals, 83 quadrupole couplings of various elements lay typically 10% from the measured ones, and within 25% four times in five, though small ones can be far off."}, "notes": ["The gradients are for atoms at rest. Vzz is the tensor's principal value of largest size. A coupling is the size of eQVzz/h, for the isotope's tabulated quadrupole moment Q (Stone, IAEA, INDC(NDS)-0833, 2021). A site's number counts its element's sites in the structure's order.", "Spin–orbit coupling is left out, which can move the gradients at and beside Ce and Hf. In our tests it moved some heavy elements' by next to nothing, and Bi's in Bi₂Se₃ by over half.", "The remaining notes are on the crystal's structure and ground state.", "The gap in r²SCAN is typically 20 to 30% too narrow, by our tests."], "values": {"sites": {"Sr": {"Vzz_1e21_V_per_m2": -5.12, "asymmetry": 0.1, "isotope": "87Sr", "quadrupole_coupling_size_MHz": 37.8, "highest_NQR_line_MHz": 6.29}, "Ce": {"Vzz_1e21_V_per_m2": 4.15, "asymmetry": 0.05}, "Hf": {"Vzz_1e21_V_per_m2": 4.14, "asymmetry": 0.55, "isotope": "177Hf", "quadrupole_coupling_size_MHz": 337, "highest_NQR_line_MHz": 70.0}, "O1": {"Vzz_1e21_V_per_m2": 0.51, "asymmetry": 0.5, "Vzz_axis": "at 82° to its shortest bond (to Hf)", "isotope": "17O", "quadrupole_coupling_size_MHz": 0.315, "highest_NQR_line_MHz": 0.09}, "O2": {"Vzz_1e21_V_per_m2": 1.18, "asymmetry": 0.17, "Vzz_axis": "at 86° to its shortest bond (to Hf)", "isotope": "17O", "quadrupole_coupling_size_MHz": 0.731, "highest_NQR_line_MHz": 0.218}, "O3": {"Vzz_1e21_V_per_m2": 1.14, "asymmetry": 0.18, "Vzz_axis": "at 86° to its shortest bond (to Hf)", "isotope": "17O", "quadrupole_coupling_size_MHz": 0.708, "highest_NQR_line_MHz": 0.211}}}, "structure": {"cell": {"a": 5.889, "b": 5.995, "c": 10.226, "beta": 124.97}, "sites": [["Sr", "4e", 0.2603, 0.0412, 0.7497], ["Ce", "2a", 0, 0, 0], ["Hf", "2d", 0.5, 0, 0.5], ["O", "4e", 0.1681, 0.0312, 0.2597], ["O", "4e", 0.2642, 0.6993, 0.0476], ["O", "4e", 0.3536, 0.2163, 0.0503]], "relaxed_in": "r²SCAN", "starting_structure": "a calculated one from the Alexandria database"}, "ground_state": {"method": "r²SCAN", "program": "dft", "energy_above_hull_meV_per_atom": 27, "magnetic_order": "none"}, "notes_on_the_results": {"notes": ["By Löwdin's projections, O1's p orbital along the axis of Vzz holds 1.66 electrons, and the two across it 1.64 each on average; O2's p orbital along the axis of Vzz holds 1.65 electrons, and the two across it 1.64 each on average; O3's p orbital along the axis of Vzz holds 1.65 electrons, and the two across it 1.64 each on average. These counts move charge from anions to cations, so they compare only between sites with like neighbours, and to about 0.03 electron. In our tests an imbalance of under 0.2 electron followed the gradient poorly."]}, "run_times": {"this_property": ["r²SCAN single point with electric field gradients (20 atoms, 140 k-points): 20 s on 16 vCPUs (Intel Xeon).", "r²SCAN single point (20 atoms, 140 k-points): 42 s on 16 vCPUs (Intel Xeon).", "Together these used 17 vCPU-minutes."]}}